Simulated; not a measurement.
{"formula": "Ba2YbSeO6", "space_group": "Fm-3m", "property": "effective masses", "method": {"name": "r²SCAN without spin–orbit coupling or phonons, as the bare bands' conductivity masses, averaged over each edge's carriers at 300 K", "program": "The DFT code and BoltzTraP2 26.3.1", "known_error": "Our tests don't cover masses that fail their checks, or that are from a gap under 0.1 eV."}, "notes": ["The magnetic cell is 4 times as large as the crystal's primitive cell. That folds the bands, so the next band can be the same one, brought from another wavevector.", "The remaining notes are on the crystal's structure and ground state.", "r²SCAN binds trivalent Yb too weakly, by about 0.6 eV for each Yb atom beyond its usual error, and divalent YbCl₂ by 0.4, in our tests against measurement. It also puts Yb's filled 4f levels too high, which narrows the gap of a compound of divalent Yb or closes it.", "The ground state's band edges weren't searched for again with spin–orbit coupling, so its gap with that may be too wide. The ground state's two gaps alone don't show whether spin–orbit coupling has inverted the bands.", "Beside the open 4f shell of trivalent Ce, Eu or Yb, the gap in r²SCAN usually opens at the 4f levels, and was 4 to 8 times too narrow in our tests on five oxides.", "r²SCAN can choose the wrong magnetic order, or give one to a crystal that really has none."], "caution": "Some of these results are doubtful; see the notes after them.", "values": {"electron_mass_mₑ": null, "hole_mass_mₑ": null}, "structure": {"cell": {"a": 8.272}, "sites": [["Ba", "8c", 0.25, 0.25, 0.25], ["Yb", "4a", 0, 0, 0], ["Se", "4b", 0.5, 0.5, 0.5], ["O", "24e", 0.2681, 0, 0]], "relaxed_in": "r²SCAN", "starting_structure": "a calculated one from the Alexandria database"}, "ground_state": {"method": "r²SCAN", "program": "dft", "energy_above_hull_meV_per_atom": 101, "magnetic_order": "antiferromagnetic"}, "notes_on_the_results": {"notes": ["Carrier masses, by BoltzTraP2 on the DFT code's bands in r²SCAN without spin–orbit coupling, whose gap is 0.09 eV. They are averaged over the carriers in all of a band edge's valleys at 300 K, with one relaxation time, and over magnetic domains. The figures in these notes are only a guide, and aren't given as values.", "Electrons: 5.65 mₑ in all directions. Their density-of-states mass, with all bands and valleys, is 6.96 mₑ. At the edge's own wavevector, the next band of its spin lies 0.15 eV higher. Among the states within 0.1 eV of the edge, that vertical distance falls to zero.", "Holes: 1.94 mₑ in all directions. Their density-of-states mass, with all bands and valleys, is 3.45 mₑ. At the edge's own wavevector, the next band of its spin lies 0.11 eV lower. Among the states within 0.1 eV of the edge, that vertical distance falls to zero.", "With a gap under 0.1 eV the masses are unsure, since a slight error in the levels could close it, or change a light mass greatly.", "The remaining notes are on the crystal's structure and ground state.", "In its magnetic order, a distortion shifts atoms by up to 0.09 Å, which is averaged out in the structure that is given."]}, "run_times": {"this_property": ["r²SCAN single point with band energies, 9 runs (40 atoms, 80 k-points, spin-polarised): from 39 s (bands at 1 k-point) to 3.9 min (bands at 245 k-points) on 16 vCPUs, summing to 22 min.", "BoltzTraP2, band interpolation and Boltzmann transport (40 atoms, 8 bands, 497 irreducible k-points): 18 s on 4 vCPUs (AMD EPYC).", "Together these used 5.9 vCPU-hours."]}}